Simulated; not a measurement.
{"formula": "V2CoPt", "space_group": "P4/mmm", "property": "optical response and colour of a metal", "method": {"name": "r²SCAN", "program": "dft", "known_error": "In our tests on 21 metals, its reflectance near 633 nm missed the measured one by 4 percentage points in the median, but by 19 to 28 in copper, TiN and AuAl₂, and in an earlier test by 38 in VN."}, "notes": ["The spectrum is that of independent particles, without local fields or spin–orbit coupling. The free electrons' damping isn't calculated, but taken as 0.1 eV. The transitions between bands are smeared by 0.1 eV, and their lifetimes, which would smooth peaks and dips, are left out.", "A reflectance is a flat surface's at normal incidence, and the colour is that of its mirror reflection in daylight. They and ε are means over polarisations. The film is free-standing and has that mean ε, and the sunlight is AM1.5G. The sphere is far smaller than the wavelength, and a value for a range is a mean over photon energy.", "These are the figures of the magnetic order that is given, and can change much with that order. The plasma energy and colour can be far off if the moments are false.", "The lowest plasmon is taken as the first energy at which ε₁ rises through zero with an ε₂ under 2, or under 5 if that zero is sharp. The strongest peak of energy loss can lie far higher. Over 8 eV ε₁ often grazes zero, so the plasmon can be many eV wide, and another zero could have counted. Its energy hasn't been tested against measurement.", "The remaining notes are on the crystal's structure and ground state.", "r²SCAN puts the magnetic metals Cr, Fe and Co too low in energy beside many of their compounds, so one that has been made can seem unstable, most of all where that element is among its competing phases.", "r²SCAN can give a metal moments that are too large, or that the real one lacks, and can choose the wrong order."], "structure": {"cell": {"a": 3.72, "c": 3.724}, "sites": [["V", "2e", 0, 0.5, 0.5], ["Co", "1a", 0, 0, 0], ["Pt", "1c", 0.5, 0.5, 0]], "relaxed_in": "r²SCAN", "starting_structure": "a calculated one, made by putting other elements into a structure from the Materials Project or the Crystallography Open Database and relaxing it with the learned potential PET-OMat"}, "values": {"unscreened_plasma_energy_of_free_electrons_eV": 5.46, "least_unscreened_plasma_energy_over_polarisations_eV": 4.44, "polarisation_of_plasmon_and_onset": "across c", "lowest_plasmon_eV": 12.55, "interband_onset_eV": null, "reflectance_percent": {"450 nm": 62, "550 nm": 63, "633 nm": 62, "650 nm": 63}, "permittivity_at_633_nm": {"ε1": -1.3, "ε2": 34}, "interband_ε2": {"0.5 eV": 24, "0.75 eV": 40, "1 eV": 43, "1.25 eV": 46, "1.5 eV": 45, "2 eV": 33, "3 eV": 25, "5 eV": 6.9}, "plasmonic_quality_−ε1/ε2_at_633_nm": 0.04, "colour_CIELAB": {"L*": 83, "a*": -1, "b*": 1, "C*": 1}, "sunlight_absorbed_by_an_opaque_piece_percent": 35, "daylight_through_a_10_nm_film_percent": 12, "width_of_hyperbolic_range_eV": 0.0, "absorption_of_a_small_sphere_in_water_um2_per_um3": {"400 to 700 nm": 8.9, "700 to 1350 nm": 3.1}, "mean_interband_ε2_from_800_to_2500_nm": 41}, "ground_state": {"method": "r²SCAN", "program": "dft", "energy_above_hull_meV_per_atom": 63, "magnetic_order": "antiferromagnetic"}, "notes_on_the_results": {"notes": ["The free electrons' plasma energy is 5.46 eV (5.9 across c and 4.4 along c). The plasmon is given for light polarised across c, where the crystal conducts best. That polarisation's ε₁ first rises through zero at 0.88 eV, but with an ε₂ of 36 that is too damped to count as a plasmon. The lowest zero that is sharp, or has little loss, is the plasmon at 12.55 eV.", "Up to 8 eV, the mean ε₂ of the transitions between bands has a local peak of 46 at 1.2 eV. For light polarised across c, the ε₂ of the transitions between bands is already over 1 at 0.3 eV, the lowest energy that is looked at, so no onset is given. A clear window, in which it stays under 1 just above the plasmon, is looked for only where the plasmon lies under 5 eV.", "At 633 nm, by axis, ε is −3.4 + 37i across c and 2.8 + 28i along c. Depending on the polarisation, it reflects 65% across c and 57% along c, a contrast of 7 points by the unrounded values.", "The absorption of a small sphere of it in water has no strong, clear peak between 0.5 and 5 eV, but rises to 71 μm² per μm³ by 5 eV. The sphere's plasmon needs ε₁ near −3.5 and a small ε₂.", "From 1.79 eV to 2.28 eV, ε₁ is negative for one polarisation and positive for another, and that is the widest of several such stretches. But to count as hyperbolic it has to be larger in size than ε₂ in both, and no such range is 0.05 eV wide. Within that stretch it comes nearest at 2.14 eV, where ε is −3.5 + 36i across c and 2.9 + 29i along c."]}, "run_times": {"this_property": ["r²SCAN single point with independent-particle optics (8 atoms, 1,944 k-points, 138 bands, k·p interpolation between the k-points, spin-polarised): 2.0 min on 16 vCPUs (AMD EPYC)."]}}